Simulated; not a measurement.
{"formula": "La2CoIr", "space_group": "Amm2", "property": "orbital make-up of the electronic states", "method": {"name": "r²SCAN, with Löwdin's projections of the states", "program": "our DFT code", "known_error": "In our tests on 61 crystals, our DFT code and VASP agreed within 0.05 eV on a centre and 1 point on a share nine times in ten, but another choice of orbitals often changes a share by 10 to 60% of itself, and typically moves a centre by 0.1 eV, or by 0.3 for an early metal's d and 0.7 for a metal's p."}, "notes": ["Our DFT code projects the states on free atoms' orbitals, made orthogonal by Löwdin's method, and our own script averages over energy, so counts and shares are approximate.", "A shell's centre is the mean energy of the middle 80% of its filled states, over all its element's atoms, and its marks are the means around their 10% and 90% points. Its count includes its share of the bonds, so a formally empty shell has one too.", "Energies are from the Fermi level, and states are counted down to −12 eV, or −17 for La 5d. A shell may have gaps between its marks, so its centre is a mean and needn't be a level. Weight in a distant band can pull a mark far out, and the centre too.", "Densities of states are of both spins, and are converged to about 5%, except beside narrow peaks and in dips. Those at the Fermi level are averaged over about 0.1 eV, so beside a steep edge they take in its tail.", "The rest of the states lies in shells that aren't named, such as most elements' outer s, or in no orbital, as between the atoms. Most metals' empty p shells aren't projected on, so their neighbours' counts and shares take in part of that weight.", "The d shell of La is wide enough to take in part of the neighbours' states, so its weight in the filled states and at the Fermi level can be too high.", "The f shell of La is empty in the free atom, so its count is mixed in from other states, and its weight in the filled states and at the Fermi level depends much on the projection.", "These states are calculated without spin–orbit coupling, which would split Ir 5d.", "The remaining notes are on the crystal's structure and ground state.", "r²SCAN puts the magnetic metals Cr, Fe and Co too low in energy beside many of their compounds, so one that has been made can seem unstable, most of all where that element is among its competing phases.", "r²SCAN can give a metal moments that are too large, or that the real one lacks, and can choose the wrong order."], "values": {"filled_shells": {"La 5d": {"electrons_per_atom": 2.3, "centre_eV": -2.09, "lower_mark_eV": -4.0, "upper_mark_eV": -0.4}, "La 4f": {"electrons_per_atom": 0.2, "centre_eV": -1.66, "lower_mark_eV": -3.3, "upper_mark_eV": -0.3}, "Co 3d": {"electrons_per_atom": 7.7, "centre_eV": -2.01, "lower_mark_eV": -3.4, "upper_mark_eV": -0.7}, "Ir 5d": {"electrons_per_atom": 8.1, "centre_eV": -2.49, "lower_mark_eV": -3.6, "upper_mark_eV": -1.1}}, "states_at_the_fermi_level_per_eV_per_atom": 0.64, "mean_states_per_eV_per_atom_in_ranges_from_the_fermi_level": {"−1.5 to 0 eV": 1.15, "−0.3 to 0 eV": 0.67, "0 to 0.3 eV": 0.64, "0 to 1.5 eV": 1.06}, "shares_at_the_fermi_level_percent": {"La 5d": 45, "Co 3d": 24, "Ir 5d": 10, "La 4f": 5, "the rest": 17}, "states_at_the_fermi_level_per_eV_per_atom_of_its_element": {"La 5d": 0.58, "La 4f": 0.066, "Co 3d": 0.61, "Ir 5d": 0.25}}, "structure": {"cell": {"a": 4.091, "b": 4.083, "c": 11.625}, "sites": [["La", "2a", 0, 0, 0], ["La", "2b", 0.5, 0, 0.276], ["Co", "2a", 0, 0, 0.7026], ["Ir", "2b", 0.5, 0, 0.5649]], "relaxed_in": "r²SCAN", "starting_structure": "a calculated one from the Alexandria database"}, "ground_state": {"method": "r²SCAN", "program": "our DFT code", "energy_above_hull_meV_per_atom": 163, "magnetic_order": "antiferromagnetic"}, "notes_on_the_results": {"notes": ["Within 1.5 eV of the Fermi level the density of states, per eV and atom and averaged over about 0.1 eV, is highest (1.89) at −0.85 eV. Within 1.5 eV of the Fermi level it is lowest (0.60) at −0.10 eV."]}, "run_times": {"this_property": ["Our DFT code, r²SCAN single point with density of states (8 atoms, 9×9×9 k-mesh, 17×17×17 k-mesh for the density of states, spin-polarised): 5.5 min on 16 vCPUs (Intel Xeon)."]}}